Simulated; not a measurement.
{"formula": "BaCd2(PO4)2", "space_group": "R-3", "property": "refractive index and optical absorption", "method": {"name": "r²SCAN by independent particles, moved to HSE06's gap, without excitons, local fields, phonons or spin–orbit coupling", "program": "dft", "known_error": "In our tests on 54 crystals with direct gaps over 1.2 eV, it missed the refractive index measured below the gap by 3% on average, while Abbe numbers were about a quarter too high, and absorption near the edge was often only half the measured."}, "notes": ["The remaining notes are on the crystal's structure and ground state.", "The gap in r²SCAN is typically 20 to 30% too narrow, by our tests."], "values": {"refractive_index_at_long_wavelengths": 1.75, "electronic_permittivity": 3.08, "refractive_index_at_589_nm": 1.77, "refractive_index_at_589_nm_by_polarisation": {"across c": 1.77, "along c": 1.78}, "birefringence_at_long_wavelengths": 0.001, "birefringence_at_589_nm": 0.003, "abbe_number": 57, "onset_of_direct_absorption_at_1_per_μm_eV": 5.42, "onset_above_band_gap_eV": 0.94, "onset_of_direct_absorption_at_10_per_μm_eV": 6.23, "direct_absorption_at_589_nm_per_μm": 0, "efficiency_of_an_ideal_solar_cell_0.5_μm_thick_by_direct_absorption_percent": 0.0}, "structure": {"cell": {"a": 5.151, "c": 22.318}, "sites": [["Ba", "3a", 0, 0, 0], ["Cd", "6c", 0, 0, 0.1831], ["P", "6c", 0, 0, 0.4174], ["O", "6c", 0, 0, 0.3498], ["O", "18f", 0.0283, 0.4064, 0.2255]], "relaxed_in": "r²SCAN", "starting_structure": "a calculated one, made by putting other elements into a structure from the Materials Project or the Crystallography Open Database and relaxing it with the learned potential PET-OMat"}, "ground_state": {"method": "r²SCAN", "program": "dft", "energy_above_hull_meV_per_atom": 17, "magnetic_order": "none"}, "notes_on_the_results": {"notes": ["Every transition is moved up by 1.15 eV, which makes the least direct gap 4.47 eV, as in HSE06. That is also its band gap.", "The transition across r²SCAN's least direct gap, at Γ, is weak: its Kane energy 2|p|²/m is 0.07 eV, as a mean over polarisations (0.11 across c and 0.00 along c). That is summed over the 2 transitions within about 0.03 eV of the lowest. The first transition at that point whose mean Kane energy is 1 eV or more lies 1.32 eV higher.", "Direct absorption that is under 1 per μm, but can still matter in a thick piece, begins at the least direct gap of 4.47 eV.", "The polarisations' onsets lie close together: their spread, from where one reaches 1 per μm to where all do, is 0.04 eV.", "Up to 11 eV, the mean ε₂, smoothed by 0.1 eV, has peaks of 1.5 at 7.2 eV, 2.7 at 9.3 eV and 3.0 at 10.4 eV.", "The onsets share the error of HSE06's gap. In our tests on crystals other than halides to which it gave 4 to 6 eV, HSE06 missed 14 measured band gaps by 0.4 eV on average, nearly always too narrow, and 28 edges of absorption by as much, either way."]}, "run_times": {"this_property": ["HSE06 single point (13 atoms, 32 k-points): 8 s on 16 vCPUs (AMD EPYC 9R45).", "r²SCAN single point with independent-particle optics (13 atoms, 108 k-points, 97 bands, k·p interpolation between the k-points): 23 s on 4 vCPUs (AMD EPYC).", "r²SCAN single point with independent-particle optics (13 atoms, 108 k-points, 1 k-point for the optics, 26 empty bands): 9 s on 4 vCPUs (AMD EPYC).", "Together these used 4.3 vCPU-minutes."]}}